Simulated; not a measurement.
{"formula": "CaPd2Sb2", "space_group": "P4/nmm", "property": "band gap", "method": {"name": "HSE06, without phonons or spin–orbit coupling, but for the values that name the coupling", "program": "our DFT code", "known_error": "In our tests HSE06 closed several narrow gaps, of up to 0.3 eV, and an optical one of 0.75 eV. A zero can also be false where the real crystal has a lower symmetry."}, "caution": "The crystal's structure or ground state is in some doubt; see the notes after the results.", "structure": {"origin_choice": 2, "cell": {"a": 4.559, "c": 10.885}, "sites": [["Ca", "2c", 0.25, 0.25, 0.2335], ["Pd", "2a", 0.75, 0.25, 0], ["Pd", "2c", 0.25, 0.25, 0.6325], ["Sb", "2b", 0.75, 0.25, 0.5], ["Sb", "2c", 0.25, 0.25, 0.8705]], "relaxed_in": "r²SCAN", "starting_structure": "a calculated one from the Alexandria database"}, "values": {"band_gap_eV": 0.0, "band_gap_with_spin_orbit_eV": 0.0}, "ground_state": {"method": "r²SCAN", "program": "our DFT code", "energy_above_hull_meV_per_atom": 29, "band_gap_eV": 0.0, "band_gap_with_spin_orbit_eV": 0.0, "magnetic_order": "none"}, "repeats": [{"of": "relaxation and ground state", "report": ["VASP relaxed CaPd₂Sb₂ again in r²SCAN, from our DFT code's structure but with its own starting spins, with VASP's own PAW files and energies of the elements. Our DFT code's values are in brackets.", "It has space group P4/nmm, with a = 4.571 Å (4.559 Å), c = 10.850 Å (10.885 Å), and no atom shifted by more than 0.014 Å within the cell.", "Formation energy: −0.746 eV per atom (−0.751).", "Volume: 22.67 Å³ per atom (22.63).", "Gap in HSE06: 0.00 eV (0.00).", "Gap in r²SCAN: 0.00 eV (0.00)."], "run_times": {"this_calculation": ["The learned potential PET-OMat, finite-difference Hessian to precondition DFT's relaxation, 2 runs (10 atoms): 8 to 10 s each on 4 vCPUs (Intel Xeon).", "Our DFT code, HSE06 single point with band energies (10 atoms, 18 k-points, bands at 2 k-points): 11 s on 16 vCPUs (AMD EPYC)."]}}, {"of": "HSE06 with spin–orbit coupling", "report": ["HSE06 with spin–orbit coupling couldn't be repeated in VASP, which repeats only a gap that is there both with the coupling and without it."]}], "notes_on_the_results": {"notes": ["When HSE06 is made self-consistent with spin–orbit coupling, there is still no gap.", "The remaining notes are on the crystal's structure and ground state.", "Learned potentials relaxed some other structures of this formula and put them higher, and DFT didn't calculate them, so one may still be lower."]}, "run_times": {"this_property": ["Our DFT code, HSE06 single point with band energies (10 atoms, 72 k-points, bands at 3 k-points): 21 s on 16 vCPUs (AMD EPYC).", "Our DFT code, r²SCAN+SOC single point with band energies (10 atoms, 150 k-points, with a search for the band edges over many further k-points): 15 s on 16 vCPUs (AMD EPYC).", "Our DFT code, HSE06+SOC single point (10 atoms, 72 k-points): 2.7 min on 16 vCPUs (AMD EPYC).", "Together these used 53 vCPU-minutes."]}}